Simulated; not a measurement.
{"formula": "UNi2Ge2", "space_group": "I4/mmm", "property": "electric field gradients and quadrupole couplings", "method": {"name": "r²SCAN", "program": "our DFT code", "known_error": "In our tests on 74 crystals, none a known magnet or with a U, 83 quadrupole couplings lay typically 10% from the measured ones, but small ones can be far off, and in four salts with nearly degenerate d orbitals Fe's Mössbauer splittings were mostly 1.6 to 3 times too large."}, "notes": ["The gradients are for atoms at rest. Vzz is the tensor's principal value of largest size. A coupling is the size of eQVzz/h, for the isotope's tabulated quadrupole moment Q (Stone, IAEA, INDC(NDS)-0833, 2021).", "Spin–orbit coupling is left out, which can move the gradients at and beside U. In our tests it moved some heavy elements' by next to nothing, and Bi's in Bi₂Se₃ by over half.", "The gradient at Ni is less sure than the known error says. In our repeats of gradients over 0.3 × 10²¹ V/m² that passed our other checks, our DFT code's and VASP's sizes differed by over a quarter at 17 of 48 sites of Ni and 12 of 44 of Ir, against 4% of all others.", "The gradients are those of the magnetic state, whose order, uneven filling of the orbitals or slight distortion can give a site a gradient or an asymmetry that the structure's symmetry forbids. Where it makes a site's atoms differ, the largest is given. An NQR line leaves out the hyperfine field of that order, which would split it.", "The remaining notes are on the crystal's structure and ground state.", "A real form can lie above another if it is made at high pressure or temperature. DFT can also misrank two forms, as r²SCAN puts rutile above anatase, and hcp Co above bcc.", "A partly filled 5f shell has several states in r²SCAN, and a calculation can end in one that is up to 0.1 eV per atom above the lowest, with another gap and another ranking of the magnetic orders. In our tests, r²SCAN's volumes for metals with moments on uranium ran from 4% too small to 7% too large.", "DFT can miss strong correlation in the 5f bands of uranium, so the real states at the Fermi level may be quite different.", "r²SCAN can give a metal moments that are too large, or that the real one lacks, and can choose the wrong order."], "caution": "Some of these results are doubtful; see the notes after them.", "structure": {"cell": {"a": 4.13, "c": 9.462}, "sites": [["U", "2a", 0, 0, 0], ["Ni", "4d", 0, 0.5, 0.25], ["Ge", "4e", 0, 0, 0.3683]], "relaxed_in": "r²SCAN", "starting_structure": "a measured one from the Crystallography Open Database"}, "values": {"sites": {"U": {"Vzz_1e21_V_per_m2": null}, "Ni": {"Vzz_1e21_V_per_m2": 1.03, "asymmetry": 0.0, "isotope": "61Ni", "quadrupole_coupling_size_MHz": 4.02, "highest_NQR_line_MHz": 2.01}, "Ge": {"Vzz_1e21_V_per_m2": 8.27, "asymmetry": 0.0, "Vzz_axis": "along c (towards a neighbouring Ge)", "isotope": "73Ge", "quadrupole_coupling_size_MHz": 39.2, "highest_NQR_line_MHz": 6.53}}}, "ground_state": {"method": "r²SCAN", "program": "our DFT code", "energy_above_hull_meV_per_atom": 13, "magnetic_order": "antiferromagnetic", "kind_of_order_is_decided_in_this_method": false}, "notes_on_the_results": {"notes": ["In 10²¹ V/m², Vzz comes out as −4.51 (asymmetry 0.00) at U. That isn't given as a value, since the f shell may be partly filled, and this calculation can't be relied on for which of its orbitals are filled.", "By Löwdin's projections, Ge's p orbital along the axis of Vzz holds 0.91 electrons, and the two across it 1.08 each on average. These counts move charge from anions to cations, so they compare only between sites with like neighbours, and to about 0.03 electron. In our tests an imbalance of under 0.2 electron followed the gradient poorly.", "At Ni, a coarser mesh of k-points may change the gradient by up to a quarter, or by 0.04 × 10²¹ V/m² where it is small.", "The remaining notes are on the crystal's structure and ground state.", "The crystal lies 13 meV per atom above another structure of this formula, one built by analogy with a form of UCo₂Ge₂, in space group P4/nmm.", "The ground state's moments on uranium are the spins alone, without the orbital moments that spin–orbit coupling brings. The real moments on uranium, and their order, may be quite different, and in many such metals they vanish.", "Its orders lie further apart than couplings of spins could put them, mostly by their fillings of the 5f orbitals, so the order is in doubt."]}, "run_times": {"this_property": ["Our DFT code, r²SCAN single point with electric field gradients, 2 runs (10 atoms, spin-polarised): 25 s (1,152 k-points) and 36 s (2,352 k-points) on 16 vCPUs (AMD EPYC).", "Our DFT code, r²SCAN single point (10 atoms, 576 k-points, spin-polarised): 22 s on 16 vCPUs (AMD EPYC).", "Together these used 22 vCPU-minutes."]}}